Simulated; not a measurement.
{"formula": "ZnMnF4", "space_group": "P2_1/c", "property": "electronic permittivity and Born charges", "method": {"name": "HSE06 perturbation theory, with the ions held, on the structure from r²SCAN+U (U = 1.7 eV on Mn), in its magnetic order", "program": "dft", "known_error": "In our tests of HSE06 on 15 magnetic insulators, beside four in which it gave no value or didn't finish, the electronic permittivity was typically 6% from the measured one, and no crystal's mean error was much over 10%, except in two compounds of Eu, whose values were 20 and 51% too high."}, "notes": ["The indices and the reflectance, at normal incidence, hold well below the gap and above the vibrations, and the polarisability is by Clausius and Mossotti's relation. A single permittivity is a mean over directions, and the single index and the reflectance follow from the mean electronic permittivity. The principal indices are listed lowest first, and the birefringence is their spread.", "Tensors have x along a and y in the plane of a and b, and a Born tensor is that of the atom at its site's listed position, with a row for each direction of the field. An element's sites are numbered in the structure's order.", "The structure's stability wasn't tested in HSE06.", "The remaining notes are on the crystal's structure and ground state.", "In our tests on five chlorides and bromides, the gap in r²SCAN with a U was up to 1.5 eV too narrow. We have tested no fluoride, whose gap may be several eV too narrow.", "r²SCAN+U can choose the wrong magnetic order, or give one to a crystal that really has none."], "structure": {"cell": {"a": 5.746, "b": 4.818, "c": 5.751, "beta": 111.73}, "sites": [["Zn", "2a", 0, 0, 0], ["Mn", "2d", 0.5, 0, 0.5], ["F", "4e", 0.1423, 0.2031, 0.3387], ["F", "4e", 0.3416, 0.6808, 0.6387]], "relaxed_in": "r²SCAN+U (U = 1.7 eV on Mn)", "starting_structure": "a calculated one from the Alexandria database"}, "values": {"electronic_permittivity": 2.29, "refractive_index": 1.51, "principal_refractive_indices": [1.503, 1.505, 1.534], "birefringence": 0.031, "reflectance_below_the_gap": 0.042, "electronic_polarisability_Å3_per_formula_unit": 5.32, "electronic_permittivity_tensor": [[2.29, 0, 0.04], [0, 2.27, 0], [0.04, 0, 2.33]], "born_charges_e": [{"site": "Zn", "mean": 2.3, "tensor": [[2.31, 0.12, 0.07], [0.1, 2.23, -0.08], [0.08, -0.07, 2.37]]}, {"site": "Mn", "mean": 2.35, "tensor": [[2.33, 0.15, 0.14], [0.14, 2.3, -0.09], [0.13, -0.1, 2.43]]}, {"site": "F1", "mean": -1.16, "tensor": [[-1.16, 0.33, -0.05], [0.33, -1.13, -0.24], [-0.05, -0.23, -1.2]]}, {"site": "F2", "mean": -1.16, "tensor": [[-1.16, -0.34, -0.06], [-0.35, -1.13, 0.22], [-0.06, 0.23, -1.2]]}]}, "ground_state": {"method": "r²SCAN+U", "program": "dft", "energy_above_hull_meV_per_atom": 3, "magnetic_order": "antiferromagnetic"}, "run_times": {"this_property": ["HSE06 single point (24 atoms, 8 k-points, spin-polarised): 26 s on 16 vCPUs (AMD EPYC).", "HSE06 DFPT permittivity and Born charges with their ground state (24 atoms, 8 k-points, further k-points of its own for the field's response, spin-polarised): 5.6 min on 16 vCPUs (AMD EPYC).", "Together these used 97 vCPU-minutes."]}}